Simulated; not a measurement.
{"formula": "LaInS3", "space_group": "P2_1/m", "property": "orbital make-up of the electronic states", "method": {"name": "r²SCAN, with Löwdin's projections of the states", "program": "our DFT code", "known_error": "In our tests on 61 crystals, our DFT code and VASP agreed within 0.05 eV on a centre and 1 point on a share nine times in ten, but another choice of orbitals often changes a share by 10 to 60% of itself, and typically moves a centre by 0.1 eV, or by 0.3 for an early metal's d and 0.7 for a metal's p."}, "notes": ["Our DFT code projects the states on free atoms' orbitals, made orthogonal by Löwdin's method, and our own script averages over energy, so counts and shares are approximate.", "A shell's centre is the mean energy of the middle 80% of its filled states, over all its element's atoms, and its marks are the means around their 10% and 90% points. Its count includes its share of the bonds, so a formally empty shell has one too.", "Energies are from the valence-band top, and states are counted down to −12 eV, or −17 for La 5d, In 5s, In 5p and S 3p. A shell may have gaps between its marks, so its centre is a mean and needn't be a level. Weight in a distant band can pull a mark far out, and the centre too.", "The shares of the highest filled and the lowest empty state are means over any states that are degenerate with them. Those within 0.3 eV can differ, since a flatter band nearby can outweigh that state.", "The rest of the states lies in shells that aren't named, such as most elements' outer s, or in no orbital, as between the atoms. Most metals' empty p shells aren't projected on, so their neighbours' counts and shares take in part of that weight.", "The d shell of La is wide enough to take in part of the neighbours' states, so its weight in the filled states can be too high.", "The f shell of La is empty in the free atom, so its count is mixed in from other states, and its weight in the filled states depends much on the projection.", "r²SCAN puts the empty f levels of La too low, so their share of the lowest empty states can be too high.", "These states are calculated without spin–orbit coupling, which would split In 5p.", "The remaining notes are on the crystal's structure and ground state.", "The gap in r²SCAN is typically 20 to 30% too narrow, by our tests."], "values": {"filled_shells": {"La 5d": {"electrons_per_atom": 1.7, "centre_eV": null, "lower_mark_eV": null, "upper_mark_eV": -0.9}, "La 4f": {"electrons_per_atom": 0.2, "centre_eV": -1.39, "lower_mark_eV": -4.8, "upper_mark_eV": -0.4}, "In 5s": {"electrons_per_atom": 0.9, "centre_eV": -6.08, "lower_mark_eV": -12.5, "upper_mark_eV": -3.9}, "In 5p": {"electrons_per_atom": 1.5, "centre_eV": null, "lower_mark_eV": null, "upper_mark_eV": -1.9}, "S 3p": {"electrons_per_atom": 4.7, "centre_eV": -1.99, "lower_mark_eV": -4.4, "upper_mark_eV": -0.6}}, "shares_within_0.3_eV_of_the_valence_band_top_percent": {"S 3p": 90, "La 5d": 4, "La 4f": 2, "In 5p": 1, "In 5s": 1, "the rest": 3}, "shares_within_0.3_eV_of_the_conduction_band_bottom_percent": {"La 5d": 39, "In 5s": 26, "S 3p": 21, "La 4f": 5, "In 5p": 1, "the rest": 8}, "shares_of_the_highest_filled_state_percent": {"S 3p": 92, "La 5d": 3, "In 5s": 2, "La 4f": 1, "the rest": 2}, "shares_of_the_lowest_empty_state_percent": {"La 5d": 39, "In 5s": 27, "S 3p": 21, "La 4f": 4, "the rest": 9}}, "structure": {"cell": {"a": 7.648, "b": 4.003, "c": 7.898, "beta": 97.38}, "sites": [["La", "2e", 0.1285, 0.25, 0.2785], ["In", "2e", 0.6527, 0.25, 0.1601], ["S", "2e", 0.1227, 0.25, 0.8929], ["S", "2e", 0.5843, 0.25, 0.8311], ["S", "2e", 0.7988, 0.25, 0.4629]], "relaxed_in": "r²SCAN", "starting_structure": "a calculated one from the Alexandria database"}, "ground_state": {"method": "r²SCAN", "program": "our DFT code", "energy_above_hull_meV_per_atom": 45, "magnetic_order": "none"}, "notes_on_the_results": {"notes": ["Part of La 5d lies far down, among the s bands, which pull its lower mark down to −11.6 eV, and can pull its centre too, which comes out at −3.32 eV, so neither is given as a value.", "Part of In 5p lies far down, among the s bands, which pull its lower mark down to −12.9 eV, and can pull its centre too, which comes out at −6.09 eV, so neither is given as a value.", "The remaining notes are on the crystal's structure and ground state.", "Another structure of this formula, one from OQMD in space group Pnma, lies 25 meV per atom below the crystal."]}, "run_times": {"this_property": ["Our DFT code, r²SCAN single point with density of states (10 atoms, 96 k-points, 784-point k-mesh for the density of states): 22 s on 16 vCPUs (AMD EPYC)."]}}